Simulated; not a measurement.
{"formula": "Ba4In2Se2S5", "space_group": "P4/mbm", "property": "lattice thermal conductivity", "of": {"temperature_K": 600}, "method": {"name": "the phonons' Boltzmann equation with three-phonon, four-phonon and isotope scattering, and wave-like tunnelling between branches, on forces from r²SCAN+rVV10", "program": "The DFT code, phono3py 4.13 and FourPhonon 1.3, with our own scripts for the force constants", "known_error": "In our test of r²SCAN near 300 K on 7 crystals with such strongly damped phonons, it was typically a factor of 1.4 from the measured value, and mostly too low."}, "notes": ["Se and S are ordered here on sites with like surroundings, over which a real sample may mix them at random. The conductivity is the ordered model's. Scattering by disorder is left out, so the disordered alloy's may be several times lower, above all where it mixes unlike masses.", "The conductivity is a mean over directions, for the perfect lattice as it is at 0 K, whether or not that survives to this temperature.", "The force constants were fitted to the forces in 54 randomly displaced supercells, with Born charges found by perturbation theory with r²SCAN.", "The strongest bonds set the cubic forces' share, which says little of a loosely held atom.", "The carriers' medians are weighted by the heat that each mode carries, and that of the free path needn't be the product of the other two. These medians follow whichever modes still carry the heat, so more scattering can raise them.", "Branches are counted from the lowest at each wavevector.", "The phonons' mesh has 245 wavevectors, and a listed mode's share of the heat is that of all its equivalent wavevectors together. The modes nearest Γ also stand for the longer waves that the mesh misses, so their shares, and those of the lowest frequencies, depend on the mesh.", "Tunnelling between branches is in the conductivity, and is left out of the shares of the heat and of the medians.", "An element's sites are numbered in the order in which the structure lists them.", "Wavevectors q are in the reciprocal axes of the conventional cell.", "The remaining notes are on the crystal's structure and ground state.", "The gap in r²SCAN+rVV10 is typically 20 to 30% too narrow, by our tests."], "caution": "Some of these results are doubtful; see the notes after them.", "values": {"conductivity_W_per_m_K": 0.74, "conductivity_by_axis_W_per_m_K": {"a": 0.73, "b": 0.73, "c": 0.75}, "isotopically_pure_conductivity_W_per_m_K": 0.74, "conductivity_in_100_nm_grains_W_per_m_K": 0.64, "conductivity_by_axis_within_one_100_nm_grain_W_per_m_K": {"a": 0.65, "b": 0.65, "c": 0.63}, "frequency_below_which_heat_is_carried_in_100_nm_grains_cm-1": {"50%": 37, "90%": 96}, "percent_of_heat_by_the_lowest_three_branches_in_100_nm_grains": 65, "lattice_thermal_diffusivity_mm2_per_s": 0.51, "isochoric_heat_capacity_MJ_per_m3_K": 1.44, "heat_carriers": {"median_free_path_nm": 11, "median_speed_km_per_s": 1.9, "median_lifetime_ps": 5.5, "percent_of_heat_capacity_that_carries_half_the_heat": 0.87}, "frequency_below_which_heat_is_carried_cm-1": {"50%": 34, "90%": 91}, "percent_of_heat_by_frequency_cm-1": {"0 to 20": 20, "20 to 40": 42, "40 to 60": 21, "60 to 80": 6, "80 to 100": 4, "100 to 120": 3, "over 120": 5}, "percent_of_heat_by_branch": {"1": 18, "2": 26, "3": 26, "4": 4, "5": 3, "6": 1, "7 to 78": 21}, "modes_that_carry_the_most_heat": [{"branch": 3, "at": "q = (0, 0, 1/5)", "equivalent_wavevectors": 2, "frequency_cm-1": 25, "speed_km_per_s": 4.0, "lifetime_ps": 22, "percent_of_heat": 5.6}, {"branch": 3, "at": "q = (1/7, 0, 1/5)", "equivalent_wavevectors": 8, "frequency_cm-1": 29, "speed_km_per_s": 3.2, "lifetime_ps": 8.2, "percent_of_heat": 4.4}, {"branch": 3, "at": "q = (1/7, 0, 0)", "equivalent_wavevectors": 4, "frequency_cm-1": 20, "speed_km_per_s": 3.4, "lifetime_ps": 13, "percent_of_heat": 4.1}, {"branch": 2, "at": "q = (1/7, 0, 0)", "equivalent_wavevectors": 4, "frequency_cm-1": 13, "speed_km_per_s": 2.2, "lifetime_ps": 28, "percent_of_heat": 3.7}, {"branch": 2, "at": "q = (1/7, 0, 1/5)", "equivalent_wavevectors": 8, "frequency_cm-1": 18, "speed_km_per_s": 2.1, "lifetime_ps": 15, "percent_of_heat": 3.6}, {"branch": 2, "at": "q = (1/7, 1/7, 1/5)", "equivalent_wavevectors": 8, "frequency_cm-1": 23, "speed_km_per_s": 2.1, "lifetime_ps": 15, "percent_of_heat": 3.1}, {"branch": 3, "at": "q = (1/7, 1/7, 0)", "equivalent_wavevectors": 4, "frequency_cm-1": 29, "speed_km_per_s": 3.3, "lifetime_ps": 9.8, "percent_of_heat": 2.6}, {"branch": 3, "at": "q = (1/7, 1/7, 1/5)", "equivalent_wavevectors": 8, "frequency_cm-1": 34, "speed_km_per_s": 2.9, "lifetime_ps": 6.0, "percent_of_heat": 2.3}], "heat_capacity_weighted_anharmonic_linewidth_percent_of_frequency": 5.2, "cubic_forces_at_classical_thermal_displacements_percent_of_harmonic": 28, "four_phonon_percent_of_heat_carrying_phonons_scattering": 14, "tunnelling_percent_of_conductivity": 23}, "structure": {"cell": {"a": 8.26, "c": 10.847}, "sites": [["Ba", "4e", 0, 0, 0.2905], ["Ba", "4g", 0.1566, 0.6566, 0], ["In", "4f", 0, 0.5, 0.3464], ["Se", "4h", 0.1738, 0.6738, 0.5], ["S", "2a", 0, 0, 0], ["S", "8k", 0.3416, 0.8416, 0.2006]], "relaxed_in": "r²SCAN+rVV10", "starting_structure": "a guess, made by putting other elements into another crystal's structure, and relaxing or resizing it with learned potentials"}, "ground_state": {"method": "r²SCAN+rVV10", "program": "dft", "energy_above_hull_meV_per_atom": 0, "magnetic_order": "none"}, "notes_on_the_results": {"notes": ["The conductivity would be 15% higher without four-phonon scattering, and unchanged in the relaxation-time approximation.", "Our own correction for the longest sound waves, which phono3py's mesh samples poorly, gives 11% of the conductivity.", "The grains' walls are taken to scatter every phonon. The conductivity in grains includes 0.17 W/(m K) of tunnelling, which was calculated again with the walls' scattering added to the modes' widths. The values by axis within one grain include tunnelling.", "Tunnelling isn't calculated again for the mean values without four-phonon scattering and with one isotope of each element, but is held at 0.17 W/(m K).", "By the fitted force constants, the lowest optical mode at Γ is 49 cm⁻¹, moving the atoms mostly perpendicular to c, with 61% of its kinetic energy on Ba (55% on Ba1) and 23% on In; and the lowest mode of the waves that double the cell, at Z, is 20 cm⁻¹, moving the atoms mostly perpendicular to c, with 66% of its kinetic energy on Ba (34% on Ba1 and 32% on Ba2), 16% on S (13% on S2) and 15% on In. Under 40 cm⁻¹ the fit can be off by tens of cm⁻¹, and can hide a weak instability. A mode can be low because its atoms are heavy, so these shares needn't show which atom is held most loosely.", "At 600 K its phonons are strongly damped. Heat then also shifts their frequencies, which is left out, and can change the value by a third or more.", "A separate calculation of its harmonic spectrum, by frozen waves, found no imaginary mode at its own wavevectors."]}, "run_times": {"this_property": ["Drawing of randomly displaced supercells: 3 s on 4 vCPUs (AMD EPYC).", "r²SCAN+rVV10 single point, 58 runs: from 17 s (104 atoms, 2 k-points) to 92 s (130 atoms, 2×2×2 k-mesh) on 16 vCPUs (AMD EPYC), summing to 31 min.", "r²SCAN DFPT permittivity and Born charges with their ground state (26 atoms, 36 k-points, further k-points of its own for the field's response): 32 s on 16 vCPUs (AMD EPYC).", "phono3py and FourPhonon, phonon Boltzmann transport with three-phonon scattering and randomly sampled four-phonon processes, after a fit of force constants to given forces (26 atoms, 245 three-phonon q-points): 4.0 min on 16 vCPUs (AMD EPYC).", "Together these used 9.4 vCPU-hours."]}}